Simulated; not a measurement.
{"material": "amorphous GeO₂", "defect": "In in place of Ge", "method": "These results are calculated by density functional theory, in the hybrid HSE06 unless a key names another functional. The film is modelled by 6 periodic cells, with no surface, which were chosen from 11 for a low energy and a wide gap. First the learned potential PET-MAD-S 1.6 quenched them from the melt at about 60 K/ps, with springs to keep hot anions from pairing. r²SCAN then aged each by keeping whichever of over 100 local disturbances lowered it, and r²SCAN+rVV10 relaxed it to zero stress. Plain r²SCAN then relaxed its atoms once more. Each site is a random Ge atom of a cell. The film only relaxes about the defect, and isn't melted or annealed with it, so an impurity that was there during growth may be bonded otherwise. Our plane-wave PAW DFT code relaxed each charge at fixed volume and spin, first in r²SCAN (500 eV) from distorted starts and from the neighbouring charges' structures, and then in HSE06 (450 eV) from the best of those, at the k-point (¼, ¼, ¼), with Γ too for the band edges. Spin–orbit coupling and zero-point motion are left out. Charged cells have Kumagai and Oba's correction, and vertical levels that of Gake et al., both in our own code, with the film's dielectric constants from perturbation theory in r²SCAN, at Γ in one to three of its cells.", "known_error": "In our tests, mostly on vacancies, H and main-group guests in oxides and nitrides, a site's thermodynamic level in HSE06 moved by 0.05 eV in VASP at the same structures (root mean square), by 0.2 in a cell four times as large, and by 0.2 with 60% more starts, which moved a mean of six sites by 0.1. Most hardly moved, and a few by 1 eV or more. Those starts moved HSE06's vertical levels by 0.4 eV, and formation energies in both HSE06 and r²SCAN by 0.2, apart from two sites in Si₃N₄. Where we compared them, HSE06's gaps of such cells lay from about 1.5 eV under measured ones (SiO₂ and AlN) to about 1 over (Nb₂O₅), so whether a level near an edge is in a real film's gap isn't settled.", "check_against_measurements": "In HSE06, eleven vertical levels in amorphous oxides were 0.9 eV from measured absorption, photoemission and detrapping energies (root mean square), which misses our bar of 0.6, though an absorption also has the attraction that these leave out. The error in a change was 1.2 eV, against 2.1 for predicting none. HSE06's thermodynamic levels in two silicate glasses failed against redox potentials in melts: under 80% of pairs were in order, and changes were worse than predicting none. A melt compensates each charge and these cells don't, and the errors follow the defect's charge, by about 1 eV for each unit.", "definitions": "A level is the Fermi level at which two relaxed charges are equal in energy, whatever barrier lies between them. A vertical level keeps the atoms of its first charge, and has no attraction between electron and hole. Each method's edges are its own highest filled and lowest empty levels of the same cell with nothing added. They can be tail states, and they and the film's own traps can lie on the miscoordinated atoms that a fast quench leaves. U is the level at which a charge gains an electron less that at which it loses one. It is given only at sites where every carrier is on or beside the defect, and the spin on the In changes in both steps with no bond between anions made or broken, so its mean needn't be the difference of the mean levels. A carrier counts as spread if under about half of it lies in a sphere of 15 atoms' volume. So small a cell can't hold a shallow, hydrogen-like state. A state with no unpaired electron is spin-restricted. Each method has its own state of each charge, which is the lowest that it found, except that one with a spread carrier has to be 0.7 eV lower to count, and one with a carrier trapped elsewhere 0.5 eV. Charges that weren't tried can be lower, as the film itself can trap further carriers. A bond is any contact within 0.45 Å of the covalent radii's sum that no third atom bridges at over 80°. Formation energies have the Fermi level at the method's own valence edge, and exchange atoms with tetragonal In and Ge. They leave out what the glass itself gained, where undoing the defect shows a gain. If the In held all the change, its formal valence would be the charge plus 4. An atom's spin or share is that in its Voronoi cell.", "charges_tried": ["0", "−1", "−2"], "charges_left_out_as_too_large_for_the_cell": ["−3"], "site": "6 of 6", "place_angstrom": [6.91, 4.95, 11.27], "bonds_of_the_Ge_that_was_there_in_r2scan": "O at 1.73, O at 1.75, O at 1.76, O at 1.76 Å", "the_host_cells_atoms_by_number_of_bonds_in_r2scan": {"Ge": {"4": 36}, "O": {"2": 72}}, "structure_before_relaxing_made_from_the_r2scan_host": {"lattice_angstrom": [[12.216, -0.336, -0.375], [-0.352, 12.298, 0.174], [-0.378, 0.186, 11.481]], "positions_angstrom": {"Ge1": [4.86, 0.44, 0.19], "Ge2": [6.83, 8.52, 10.1], "Ge3": [-0.54, 3.35, 10.43], "Ge4": [0.73, 9.36, 10.86], "Ge5": [4.32, 2.21, 8.97], "Ge6": [9.07, 8.0, 1.31], "Ge7": [1.39, 0.42, 5.83], "Ge8": [5.92, 10.61, 8.27], "Ge9": [1.84, 3.31, 5.37], "Ge10": [2.24, 6.26, 4.77], "Ge11": [1.4, 2.48, 8.1], "Ge12": [11.34, 9.26, 7.46], "Ge13": [0.03, 0.58, 3.05], "Ge14": [2.13, 7.08, 8.0], "Ge15": [7.05, 9.04, 5.98], "Ge16": [1.27, 8.75, 3.51], "Ge17": [6.58, 1.39, 7.22], "Ge18": [6.08, 2.75, 1.65], "Ge19": [10.29, 5.98, 3.48], "Ge20": [3.29, 4.46, 1.14], "Ge21": [4.14, 5.23, 9.86], "Ge22": [1.81, 9.72, 6.42], "Ge23": [4.03, 10.02, 10.54], "Ge24": [-0.35, 6.58, 10.3], "Ge25": [3.63, 7.49, 2.4], "Ge26": [1.88, 1.79, 1.03], "Ge27": [7.38, 5.02, 2.96], "Ge28": [11.21, 3.07, 3.67], "Ge29": [9.01, 1.97, 5.55], "Ge30": [6.43, 7.96, 3.19], "Ge31": [9.42, 6.96, 6.29], "Ge32": [11.46, 10.01, 1.29], "Ge33": [9.22, 1.82, 8.48], "Ge34": [9.28, 11.52, 6.87], "Ge35": [8.71, 6.24, 9.04], "O36": [11.63, 1.87, 2.5], "O37": [2.03, 3.4, 1.7], "O38": [2.29, 3.55, 7.04], "O39": [2.88, 4.55, 10.86], "O40": [0.54, 10.41, 0.48], "O41": [0.18, 3.42, 8.85], "O42": [-0.02, 9.72, 9.33], "O43": [9.75, 2.62, 7.01], "O44": [10.88, 11.55, 1.84], "O45": [1.59, 0.6, 2.27], "O46": [3.52, 6.52, 8.88], "O47": [2.37, 8.69, 2.14], "O48": [0.56, 1.89, -0.12], "O49": [5.15, 1.23, 10.16], "O50": [9.58, 0.33, 5.34], "O51": [1.99, 6.26, 6.47], "O52": [7.41, 7.42, 8.84], "O53": [8.11, 7.6, -0.08], "O54": [2.33, 1.67, 4.97], "O55": [-0.35, 4.98, 11.04], "O56": [7.47, 2.04, 8.59], "O57": [10.27, 6.95, 2.03], "O58": [6.99, 3.31, 3.04], "O59": [6.51, 3.29, 11.62], "O60": [4.78, 3.91, 1.82], "O61": [9.41, 0.08, 8.22], "O62": [2.63, 1.84, 9.15], "O63": [5.15, 8.23, 2.01], "O64": [6.4, 11.95, 7.29], "O65": [4.89, 1.72, 7.39], "O66": [8.73, 5.37, 3.98], "O67": [9.08, 5.65, 7.42], "O68": [2.01, 11.43, 6.69], "O69": [8.31, 10.18, 6.35], "O70": [6.22, 6.23, 3.46], "O71": [10.04, 9.28, 0.63], "O72": [10.02, 8.15, 7.45], "O73": [4.78, 3.89, 8.95], "O74": [5.81, 9.23, 7.19], "O75": [5.75, 1.04, 1.59], "O76": [2.24, 9.49, 4.76], "O77": [9.56, 2.81, 4.15], "O78": [-0.15, 12.2, 4.83], "O79": [3.34, 1.26, 0.28], "O80": [10.88, 10.87, 7.05], "O81": [10.2, 6.75, 9.81], "O82": [3.65, 7.04, 4.11], "O83": [11.3, 4.65, 2.97], "O84": [0.3, 7.75, 11.42], "O85": [0.6, 6.76, 8.8], "O86": [2.43, 4.57, 4.33], "O87": [7.99, 8.47, 2.6], "O88": [8.1, 4.91, 10.01], "O89": [4.17, 11.19, 11.86], "O90": [10.01, 2.49, 9.87], "O91": [5.13, 8.65, 10.6], "O92": [2.62, 8.74, 7.64], "O93": [0.89, 7.09, 3.99], "O94": [7.26, 2.0, 5.72], "O95": [0.08, 3.34, 5.4], "O96": [2.45, 9.33, 10.61], "O97": [4.36, 10.87, 9.03], "O98": [10.63, 6.73, 5.05], "O99": [-0.19, 9.58, 3.14], "O100": [7.88, 5.41, 1.32], "O101": [7.87, 7.52, 5.71], "O102": [6.14, 9.1, 4.48], "O103": [7.12, 10.16, 9.5], "O104": [0.17, 9.12, 6.52], "O105": [5.48, 5.87, 10.8], "O106": [0.64, 1.18, 7.22], "O107": [3.06, 6.14, 1.46], "In108": [6.91, 4.95, 11.27]}}, "gap_in_hse06_ev": 5.16, "gap_in_r2scan_ev": 3.88, "levels": [{"charges": "0/−1", "above_valence_edge_in_hse06_ev": 1.89, "below_conduction_edge_in_hse06_ev": 3.27, "above_valence_edge_in_r2scan_ev": 1.13, "notes_on_hse06": ["Here the spin changes on the atoms beside the In, and hardly on the In itself."]}, {"charges": "−1/−2", "above_valence_edge_in_hse06_ev": null, "below_conduction_edge_in_hse06_ev": null, "notes_on_hse06": ["Here there is no value, as a carrier is spread over the cell at charge −2."]}], "vertical_levels": [{"from_charge": "0", "to_charge": "−1", "above_valence_edge_in_hse06_ev": 3.99, "below_conduction_edge_in_hse06_ev": 1.16}, {"from_charge": "−1", "to_charge": "0", "above_valence_edge_in_hse06_ev": 0.45, "below_conduction_edge_in_hse06_ev": 4.7}], "states_in_hse06": [{"charge": "0", "unpaired_electrons": 1, "carriers": "on or beside the defect", "lowest_of_the_charges_tried_at_fermi_levels": "below 1.89 eV", "formation_energy_in_r2scan_ev": 2.43, "bonds_of_the_added_In": "O at 1.98, O at 2.12, O at 2.12, O at 2.14, O at 2.41, O at 2.53 Å", "atoms_with_most_spin": [{"atom": "O100", "spin": 0.52, "from_the_added_atom_angstrom": 2.1, "bonds": "Ge at 1.77, In at 2.14 Å"}, {"atom": "O59", "spin": 0.49, "from_the_added_atom_angstrom": 2.1, "bonds": "Ge at 1.76, In at 2.12 Å"}], "other_minima": [{"uncorrected_energy_over_this_in_hse06_ev": 0.39, "unpaired_electrons": 1}], "unpaired_electrons_tried_in_either_method": [1], "starts": {"HSE06": 3, "r²SCAN": 15}, "largest_force_ev_per_angstrom": 0.013, "relaxed_positions_of_atoms_that_moved_over_0.15_angstrom": {"Ge1": [4.82, 0.35, 0.36], "Ge2": [6.63, 8.07, 10.11], "Ge5": [4.39, 2.33, 9.23], "Ge7": [1.57, 0.45, 5.83], "Ge8": [5.93, 10.47, 8.4], "Ge10": [2.2, 6.22, 4.61], "Ge14": [2.13, 7.02, 7.75], "Ge16": [1.25, 8.64, 3.31], "Ge17": [6.54, 1.32, 7.46], "Ge19": [10.19, 5.96, 3.36], "Ge20": [3.6, 4.55, 0.81], "Ge21": [4.29, 5.55, 9.59], "Ge22": [1.79, 9.72, 6.24], "Ge25": [3.76, 7.52, 2.45], "Ge28": [11.08, 3.04, 3.78], "Ge29": [8.95, 2.04, 5.79], "Ge30": [6.52, 8.2, 3.16], "Ge31": [9.45, 7.09, 6.1], "Ge33": [9.15, 1.86, 8.72], "Ge34": [9.25, 11.6, 7.05], "Ge35": [8.85, 6.09, 8.8], "O36": [11.32, 1.78, 2.61], "O37": [2.57, 3.31, 1.43], "O39": [2.93, 5.23, 10.64], "O40": [0.44, 10.42, 0.35], "O41": [0.04, 3.21, 8.87], "O42": [0.11, 9.52, 9.19], "O43": [9.63, 2.7, 7.26], "O45": [1.59, 0.9, 2.47], "O46": [3.68, 6.35, 8.2], "O47": [2.42, 8.56, 2.01], "O49": [5.15, 1.43, 10.51], "O50": [9.58, 0.43, 5.56], "O51": [1.66, 6.31, 6.25], "O52": [7.6, 7.33, 8.8], "O53": [7.95, 7.44, 0.05], "O54": [2.47, 1.75, 5.06], "O56": [7.39, 2.0, 8.85], "O57": [10.11, 6.83, 1.86], "O58": [6.39, 3.55, 3.27], "O59": [7.24, 2.96, 12.24], "O60": [5.2, 3.82, 0.74], "O61": [9.32, 0.13, 8.4], "O62": [2.67, 2.32, 9.43], "O63": [5.16, 8.46, 2.07], "O64": [6.4, 11.9, 7.53], "O65": [4.86, 1.73, 7.67], "O67": [9.19, 5.7, 7.11], "O68": [2.21, 11.39, 6.47], "O70": [6.24, 6.46, 3.3], "O72": [10.06, 8.22, 7.29], "O73": [5.07, 3.96, 9.34], "O75": [5.48, 1.11, 1.82], "O76": [2.15, 9.43, 4.57], "O77": [9.46, 2.9, 4.4], "O79": [3.12, 0.61, 0.28], "O80": [10.84, 10.99, 7.33], "O81": [10.34, 6.65, 9.56], "O85": [0.81, 6.59, 8.8], "O87": [8.08, 8.65, 2.56], "O88": [8.39, 4.63, 9.56], "O89": [4.46, 11.14, 11.93], "O90": [10.03, 2.4, 10.11], "O91": [4.94, 8.5, 10.59], "O92": [2.55, 8.69, 7.44], "O93": [0.9, 6.96, 3.7], "O94": [7.2, 1.98, 5.98], "O96": [2.42, 9.56, 10.67], "O98": [10.59, 6.89, 4.79], "O99": [-0.23, 9.43, 2.95], "O100": [7.81, 4.94, 1.32], "O101": [7.89, 7.67, 5.59], "O102": [6.22, 9.33, 4.45], "O103": [6.98, 9.79, 9.61], "O104": [0.1, 9.4, 6.37], "O105": [5.73, 6.21, 10.3], "O106": [1.01, 1.07, 7.37], "O107": [3.51, 5.95, 1.75], "In108": [6.88, 4.51, 10.84]}}, {"charge": "−1", "unpaired_electrons": 0, "lowest_of_the_charges_tried_at_fermi_levels": "above 1.89 eV", "formation_energy_in_r2scan_ev": 3.56, "correction_included_in_hse06_ev": 0.19, "bonds_of_the_added_In": "O at 2.00, O at 2.05, O at 2.07, O at 2.17 Å", "unpaired_electrons_tried_in_either_method": [0], "starts": {"HSE06": 1, "r²SCAN": 8}, "largest_force_ev_per_angstrom": 0.026, "relaxed_positions_of_atoms_that_moved_over_0.15_angstrom": {"Ge2": [6.66, 8.08, 9.98], "Ge5": [4.34, 2.38, 9.14], "Ge6": [8.98, 7.9, 1.18], "Ge7": [1.61, 0.46, 5.76], "Ge10": [2.16, 6.22, 4.62], "Ge12": [11.39, 9.41, 7.48], "Ge14": [2.13, 7.06, 7.75], "Ge15": [7.13, 9.21, 5.99], "Ge16": [1.22, 8.62, 3.29], "Ge17": [6.48, 1.36, 7.42], "Ge18": [6.31, 2.8, 1.62], "Ge19": [10.16, 5.93, 3.36], "Ge20": [3.67, 4.58, 0.77], "Ge21": [4.34, 5.58, 9.54], "Ge22": [1.78, 9.78, 6.2], "Ge23": [4.14, 10.04, 10.66], "Ge24": [-0.23, 6.55, 10.19], "Ge25": [3.76, 7.5, 2.49], "Ge26": [2.02, 1.76, 0.95], "Ge27": [7.16, 5.25, 3.08], "Ge28": [11.05, 2.99, 3.75], "Ge29": [8.94, 2.03, 5.81], "Ge30": [6.51, 8.21, 3.25], "Ge31": [9.53, 7.11, 6.09], "Ge33": [9.05, 1.97, 8.75], "Ge34": [9.23, 11.63, 7.22], "Ge35": [8.86, 6.17, 8.76], "O36": [11.29, 1.76, 2.57], "O37": [2.6, 3.36, 1.34], "O38": [2.17, 3.65, 7.06], "O39": [2.99, 5.36, 10.64], "O40": [0.4, 10.37, 0.34], "O41": [-0.02, 3.14, 8.83], "O42": [0.25, 9.48, 9.17], "O43": [9.57, 2.75, 7.27], "O45": [1.6, 0.96, 2.43], "O46": [3.71, 6.5, 8.23], "O47": [2.4, 8.51, 2.01], "O49": [5.11, 1.47, 10.4], "O50": [9.62, 0.42, 5.68], "O51": [1.64, 6.31, 6.26], "O52": [7.59, 7.39, 8.6], "O53": [8.23, 7.41, -0.3], "O54": [2.5, 1.78, 5.02], "O56": [7.3, 2.09, 8.79], "O57": [10.17, 6.8, 1.85], "O58": [6.38, 3.66, 3.16], "O59": [7.36, 3.1, 12.18], "O60": [5.26, 3.87, 0.62], "O61": [9.23, 0.22, 8.51], "O62": [2.61, 2.28, 9.4], "O63": [5.16, 8.43, 2.14], "O64": [6.37, 11.94, 7.5], "O65": [4.79, 1.7, 7.6], "O67": [9.25, 5.72, 7.1], "O68": [2.31, 11.44, 6.36], "O69": [8.34, 10.28, 6.62], "O70": [6.19, 6.55, 3.76], "O72": [10.18, 8.21, 7.28], "O73": [4.92, 4.01, 9.05], "O75": [5.56, 1.21, 1.74], "O76": [2.11, 9.43, 4.54], "O77": [9.44, 2.83, 4.38], "O78": [-0.04, 12.31, 4.84], "O79": [3.15, 0.62, 0.29], "O80": [10.79, 11.01, 7.65], "O81": [10.36, 6.72, 9.54], "O82": [3.58, 7.13, 4.21], "O83": [11.17, 4.55, 3.0], "O85": [0.81, 6.59, 8.77], "O87": [8.01, 8.57, 2.45], "O88": [8.38, 4.76, 9.62], "O89": [4.53, 11.23, 11.9], "O90": [9.98, 2.48, 10.12], "O91": [5.04, 8.55, 10.68], "O92": [2.5, 8.73, 7.39], "O93": [0.86, 6.95, 3.7], "O94": [7.19, 1.96, 5.93], "O95": [0.05, 3.2, 5.37], "O96": [2.48, 9.57, 10.78], "O98": [10.64, 6.88, 4.77], "O99": [-0.25, 9.43, 2.95], "O100": [7.55, 5.77, 1.49], "O101": [8.0, 7.76, 5.56], "O102": [6.36, 9.47, 4.44], "O103": [6.99, 9.82, 9.52], "O104": [0.06, 9.68, 6.36], "O105": [5.81, 6.25, 10.2], "O106": [1.0, 1.04, 7.3], "O107": [3.61, 5.91, 1.84], "In108": [7.18, 4.92, 11.21]}}, {"charge": "−2", "unpaired_electrons": 1, "carriers": "some spread over the cell", "bonds_of_the_added_In": "O at 2.01, O at 2.06, O at 2.07, O at 2.17 Å", "atoms_with_most_spin": [{"atom": "Ge14", "spin": 0.03, "from_the_added_atom_angstrom": 6.5, "bonds": "O at 1.74, O at 1.74, O at 1.75, O at 1.76 Å"}], "unpaired_electrons_tried_in_either_method": [1], "starts": {"HSE06": 2, "r²SCAN": 11}, "largest_force_ev_per_angstrom": 0.037, "relaxed_positions_of_atoms_that_moved_over_0.15_angstrom": {"Ge1": [4.87, 0.4, 0.33], "Ge2": [6.66, 8.06, 9.96], "Ge5": [4.34, 2.36, 9.16], "Ge6": [8.99, 7.89, 1.17], "Ge7": [1.59, 0.47, 5.79], "Ge8": [5.88, 10.47, 8.33], "Ge10": [2.15, 6.23, 4.63], "Ge14": [2.14, 7.05, 7.77], "Ge15": [7.11, 9.18, 5.97], "Ge16": [1.22, 8.65, 3.31], "Ge17": [6.46, 1.33, 7.41], "Ge18": [6.3, 2.76, 1.64], "Ge19": [10.19, 5.96, 3.36], "Ge20": [3.66, 4.55, 0.77], "Ge21": [4.36, 5.55, 9.54], "Ge22": [1.8, 9.78, 6.23], "Ge23": [4.13, 10.02, 10.66], "Ge26": [2.02, 1.71, 0.95], "Ge27": [7.2, 5.22, 3.06], "Ge28": [11.05, 3.01, 3.77], "Ge29": [8.92, 2.03, 5.8], "Ge30": [6.49, 8.17, 3.22], "Ge31": [9.51, 7.1, 6.09], "Ge33": [9.04, 1.93, 8.75], "Ge34": [9.22, 11.62, 7.17], "Ge35": [8.86, 6.14, 8.76], "O36": [11.32, 1.78, 2.58], "O37": [2.61, 3.3, 1.35], "O38": [2.17, 3.66, 7.08], "O39": [2.99, 5.3, 10.62], "O40": [0.39, 10.39, 0.35], "O41": [-0.03, 3.18, 8.85], "O42": [0.21, 9.51, 9.18], "O43": [9.55, 2.73, 7.27], "O45": [1.59, 0.91, 2.44], "O46": [3.73, 6.47, 8.22], "O47": [2.39, 8.55, 2.01], "O49": [5.11, 1.45, 10.43], "O50": [9.59, 0.42, 5.64], "O51": [1.64, 6.33, 6.27], "O52": [7.59, 7.35, 8.59], "O53": [8.24, 7.41, -0.31], "O54": [2.47, 1.78, 5.04], "O56": [7.29, 2.05, 8.79], "O57": [10.2, 6.83, 1.86], "O58": [6.44, 3.63, 3.18], "O59": [7.34, 3.03, 12.16], "O60": [5.27, 3.89, 0.67], "O61": [9.22, 0.19, 8.48], "O62": [2.61, 2.28, 9.42], "O63": [5.15, 8.4, 2.1], "O64": [6.36, 11.91, 7.47], "O65": [4.77, 1.67, 7.6], "O67": [9.26, 5.7, 7.09], "O68": [2.29, 11.45, 6.4], "O69": [8.33, 10.27, 6.54], "O70": [6.19, 6.51, 3.7], "O72": [10.14, 8.22, 7.28], "O73": [4.95, 3.98, 9.06], "O75": [5.52, 1.19, 1.76], "O76": [2.13, 9.45, 4.56], "O77": [9.43, 2.84, 4.38], "O79": [3.13, 0.56, 0.29], "O80": [10.78, 11.01, 7.57], "O81": [10.35, 6.71, 9.54], "O85": [0.81, 6.58, 8.8], "O87": [8.0, 8.54, 2.45], "O88": [8.39, 4.71, 9.6], "O89": [4.55, 11.19, 11.91], "O90": [9.97, 2.43, 10.13], "O91": [5.03, 8.53, 10.64], "O92": [2.53, 8.74, 7.42], "O93": [0.85, 6.98, 3.71], "O94": [7.17, 1.96, 5.93], "O96": [2.46, 9.57, 10.77], "O98": [10.64, 6.91, 4.77], "O99": [-0.24, 9.48, 2.98], "O100": [7.64, 5.71, 1.48], "O101": [7.97, 7.73, 5.56], "O102": [6.32, 9.43, 4.42], "O103": [6.99, 9.8, 9.49], "O104": [0.08, 9.61, 6.37], "O105": [5.82, 6.23, 10.21], "O106": [0.98, 1.06, 7.33], "O107": [3.5, 5.91, 1.8], "In108": [7.17, 4.85, 11.19]}}]}